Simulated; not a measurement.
{"formula": "Zr3N4", "space_group": "I-43d", "property": "an insulator's optical gap, which is its quasiparticle gap less the exciton's binding", "method": {"name": "G₀W₀ with the Wannier–Mott model, starting from the crystal as relaxed in r²SCAN", "program": "dft", "as_run": ["Optical gap by G₀W₀, with the Wannier–Mott model in place of the Bethe–Salpeter equation, in the DFT code, from r²SCAN's states on its structure from r²SCAN. Spin–orbit coupling, phonons and the ions' screening are left out."], "by_quantity": ["optical gap: G₀W₀ and the Wannier–Mott model, for the lowest exciton, which may be dark or indirect; with the binding by the Wannier–Mott model"], "in_general": "The lowest singlet exciton's binding energy is taken off G₀W₀'s gap from r²SCAN, which copper can make 1 eV too low. Spin–orbit coupling, phonons and the ions' screening are left out. The result missed 45 measured optical gaps above 3 eV by 0.4 eV on average, against HSE06's 0.8. It was 0.3 eV too high in d⁰ and f⁰ oxides under 5 eV, probably partly because our basis is incomplete, and averaged 0.3 too low above 5 eV. The DFT code calculates the quasiparticle levels and solves the equation. Our own scripts extrapolate both in k-points and basis, subtract the binding from the gap, and use the Wannier–Mott formula for an exciton that is too wide.", "caveats": ["No parameter was fitted to measurement, but r²SCAN is G₀W₀'s usual start here because it came nearest to measured gaps in tests, which may have included this crystal."]}, "notes": ["Optical gap by G₀W₀, with the Wannier–Mott model in place of the Bethe–Salpeter equation, in the DFT code, from r²SCAN's states on its structure from r²SCAN. Spin–orbit coupling, phonons and the ions' screening are left out."], "values": {"optical_gap_by_G₀W₀_and_the_Wannier–Mott_model_in_eV": "1.45 (with the binding by the Wannier–Mott model)", "energy_of_the_lowest_direct_exciton_by_G₀W₀_and_the_Wannier–Mott_model_in_eV": 1.45, "excess_of_the_least_direct_gap_over_the_band_gap_by_G₀W₀_before_the_exciton_in_eV": 0, "binding_energy_of_the_exciton_that_the_optical_gap_counts_in_eV": "0.02 (by the Wannier–Mott model)", "band_gap_by_G₀W₀_before_the_exciton_in_eV": 1.47, "is_found_to_have_a_dark_or_weak_lowest_exciton_with_no_bright_line_within_0.4_eV_(counted_as_no_if_its_brightness_isn't_calculated)": false}, "structure": {"cell": {"a": 6.776}, "sites": [["Zr", "12a", 0.375, 0, 0.25], ["N", "16c", 0.0647, 0.0647, 0.0647]], "relaxed_in": "r²SCAN", "starting_structure": "a measured one from the Crystallography Open Database"}, "notes_on_the_results": {"notes": ["Band gap by G₀W₀: 1.47 eV, direct, at Γ.", "The bands' curvature at r²SCAN's least direct gap suggests an exciton with a radius of 26 Å, too wide for the equation's k-meshes, so the equation wasn't tried. The Wannier–Mott model stands in, with r²SCAN's masses and an electronic permittivity of 11.26 by perturbation theory. It gives a binding energy of 0.02 eV. The exciton's brightness isn't calculated.", "Optical gap: 1.45 eV, with a numerical error of about 0.07 eV."], "on_the_method": {"caveats": ["The bands' curvature at r²SCAN's least direct gap suggests an exciton with a radius of 26 Å, too wide for the equation's k-meshes, so the equation wasn't tried. The Wannier–Mott model stands in, with r²SCAN's masses and an electronic permittivity of 11.26 by perturbation theory. It gives a binding energy of 0.02 eV."], "uncertainty_of_the_calculation": {"optical gap": "0.07 eV"}}}, "run_times": {"this_calculation": ["G₀W₀@r²SCAN quasiparticle energies with their ground state, 5 runs (14 atoms): from 10 s (2×2×2 k-mesh, 436 bands, 105 eV screening cutoff) to 79 s (2×2×2 k-mesh, 1,537 bands, 260 eV screening cutoff) on 4 vCPUs (AMD EPYC), summing to 3.1 min.", "G₀W₀@r²SCAN quasiparticle energies with their ground state (14 atoms, 5×5×5 k-mesh, 409 bands, 100 eV screening cutoff): 25 s on 16 vCPUs (Intel Xeon).", "r²SCAN single point with band energies, 2 runs (14 atoms): 6 s (4×4×4 k-mesh, bands at 13 k-points) and 13 s (7×7×7 k-mesh, bands at 53 k-points) on 4 vCPUs (AMD EPYC).", "r²SCAN DFPT permittivity and Born charges with their ground state (14 atoms, 7×7×7 k-mesh, 8×8×8 k-mesh for the field's response in a reduced basis, 12×12×12 k-mesh for the sum of the electric susceptibility): 1.9 min on 16 vCPUs (Intel Xeon).", "Together these used 51 vCPU-minutes."]}}